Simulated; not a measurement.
{"title": "Cl* + H* → HCl(g), at the two atoms of one dimer (Si–Cl and Si–H) on Si(001)-2×1, with one Ge atom just under the site", "sort": "recombinative desorption", "process": "epitaxy on Si from the vapour, or its doping, pretreatment or contamination", "equation": "Cl* + H* → HCl(g)", "surface": "Si(001)-2×1, with one Ge atom just under the site: rows of dimers, eight to a cell. It is clean but for the reacting site. The site is the two atoms of one dimer (Si and Si), of which the first bears Cl and the second H. In the equation, * marks a group on the surface.", "series": [{"series": "recombinative desorption, as a guest atom changes (reaction: Cl* + H* → HCl(g); crystal: Si; face: (001)-2×1; cover of the other sites: none; at the two atoms of one dimer (Si–Cl and Si–H))", "what_changes": "a guest atom", "here": "with one Ge atom just under the site"}, {"series": "recombinative desorption, as the reaction changes (crystal: Si; face: (001)-2×1; cover of the other sites: none; site: the two atoms of one dimer; a guest atom: with one Ge atom just under the site)", "what_changes": "the reaction", "here": "Cl* + H* → HCl(g), at the two atoms of one dimer (Si–Cl and Si–H)"}, {"series": "recombinative desorption, as the cover of the other sites changes (reaction: Cl* + H* → HCl(g); crystal: Si; face: (001)-2×1; a guest atom: with one Ge atom just under the site; at the two atoms of one dimer (Si–Cl and Si–H))", "what_changes": "the cover of the other sites", "here": "none"}, {"series": "recombinative desorption, as the site changes (reaction: Cl* + H* → HCl(g); crystal: Si; face: (001)-2×1; cover of the other sites: none; a guest atom: with one Ge atom just under the site)", "what_changes": "the site", "here": "at the two atoms of one dimer (Si–Cl and Si–H)"}], "method": {"slab": "The slab has 7 atomic layers, and was built at the bulk's r²SCAN+rVV10 lattice constants. Its lowest two layers are held, as is the underside's ending of H. The top's reconstruction and cover were chosen, and weren't tested against others. For this record DFT relaxed all but the 64 held atoms of the slab's 146 (GeSi₁₁₁H₃₃Cl), in a periodic cell of 15.37 by 15.37 Å at 90° (2.36 nm²) that is 25 Å high.", "dft": "Plane-wave PAW DFT in our DFT code, with a cutoff of 510 eV (around which the plane waves fade out), the single k-point (0.25, 0.25), Gaussian smearing of 0.02 eV and a dipole correction. Each gas is one molecule in a box, at the same cutoff. Structures were converged on r²SCAN+rVV10's own forces, to 0.03 eV/Å unless a doubt says otherwise, by our optimiser, in which a learned potential only chooses the next point. Each energy is then a single point with a search for lower electronic states, magnetic ones included. The values in HSE06-D3(BJ), rev-vdW-DF2 and RPBE are such single points on r²SCAN+rVV10's structures, and not those methods' own minima or saddles. RPBE has no dispersion term, so can put a state that dispersion binds, as it does a large adsorbed molecule, far too high.", "search": "Paths were searched with the potential PET-MAD (PET-MAD-S 1.6, learned from r²SCAN without spin), with D3(BJ) added. From 3 choices of reacting atoms it relaxed 95 poses with the bonds half made, tried to climb from 3 of them to saddles, and drove the bonds from 10 other starts, and found 6 paths, repeats included. 2 of the lowest paths were then tried in DFT. The record gives one that runs downhill from the gas if there is one, and otherwise the lowest, preferring those without side reactions. A lower path, or another reaction altogether, may exist.", "zero_point_terms": "They are harmonic, from the vibrations of 8 atoms at and around the reacting bonds, with all the others held. Each is for r²SCAN+rVV10's own states, and needn't suit a method whose value is between others."}, "known_errors": ["This sort of step missed our check against measurements. Against 6 measured barriers to the desorption of H₂ from Si, Ge and diamond, and of HCl and HBr from Ge, with zero-point terms added and the lowest of our mechanisms for each, r²SCAN+rVV10 was off by 0.33 eV on average (15% of their mean size), and too high in 4. On the same structures the error was 0.34 eV (15%) in HSE06-D3(BJ), 0.43 eV (19%) in rev-vdW-DF2, 0.49 eV (21%) in RPBE. Of 8 differences over 0.3 eV between those cases, r²SCAN+rVV10 had the right sign in 8, and was off by 0.63 eV (39%) on average. Most of the references rest on desorption peaks with an assumed prefactor, and are uncertain by about 15%. The largest misses, on diamond, are each for one mechanism. ", "In 94 random steps of this kind, a second search with two to four times the tries found a path more than 0.1 eV lower, or one with no barrier, in 6, where barriers averaged 1.0 eV. Six slower ones hadn't ended, and neither search can find a mechanism that wasn't among its routes.", "On our structures, mostly of non-metals, VASP's single points repeated 133 of r²SCAN+rVV10's barriers to 0.008 eV on average (1% of their mean size), and 159 reaction energies to 0.012 eV (1%). A finer k-mesh moved such values by under 0.01 eV on average (under 1%), and by 0.17 eV at most.", "Energies are electronic ones, extrapolated to no smearing, with no zero-point, thermal or entropy terms and no spin–orbit coupling. They hold for this slab and coverage, and the slab's size wasn't varied for this case."], "doubts": ["Some of these results are doubtful; see the notes after them."], "reacting_bonds": {"site_and_mechanism": "the two groups join and leave", "bonds_to_form": ["Cl146–H145"], "bonds_to_break": ["Si12–H145"], "pairs_that_the_search_drew_together": ["Si12–Cl146"], "bonds_free_to_break_or_stay": ["Si11–Cl146"]}, "outcome": "No saddle was found. So as far as it was followed, the step needs only the rise to the products apart. The rest of the way to the gas wasn't calculated.", "values": [{"quantity": "rise with no saddle", "definition": "The energy of the products apart less that of the surface before the step. r²SCAN+rVV10 found no saddle on the way. The other methods didn't test for one.", "eV": {"r²SCAN+rVV10": 2.94, "HSE06-D3(BJ)": 2.85, "rev-vdW-DF2": 2.65, "RPBE": 2.32}, "agreement": "The slab's 3 methods with dispersion span 0.29 eV, or 10% of r²SCAN+rVV10's value.", "zero_point_term_to_add_eV": {"r²SCAN+rVV10": -0.08}}, {"quantity": "largest rise", "definition": "Each method's own largest rise from one state to a later one, between the reactants and the products, among the states that it calculated. In r²SCAN+rVV10 it's from the surface before the step to the products apart.", "eV": {"r²SCAN+rVV10": 2.94, "HSE06-D3(BJ)": 2.85, "rev-vdW-DF2": 2.65, "RPBE": 2.41}, "agreement": "The slab's 3 methods with dispersion span 0.29 eV, or 10% of r²SCAN+rVV10's value.", "zero_point_term_to_add_eV": {"r²SCAN+rVV10": -0.08}}, {"quantity": "reaction energy", "definition": "The energy of the products apart less that of the surface before the step. It's negative where the step releases energy. The surface after is the lowest of 3 relaxed forms.", "eV": {"r²SCAN+rVV10": 2.94, "HSE06-D3(BJ)": 2.85, "rev-vdW-DF2": 2.65, "RPBE": 2.32}, "agreement": "The slab's 3 methods with dispersion agree on the sign, and span 0.29 eV, or 10% of r²SCAN+rVV10's value. RPBE, without dispersion, has the same sign as r²SCAN+rVV10.", "zero_point_term_to_add_eV": {"r²SCAN+rVV10": -0.08}}, {"quantity": "reaction energy before anything leaves", "definition": "The energy of the path's end less that of the surface before the step.", "eV": null, "withheld_because": ["At the path's end three neighbouring dimers tilt alike, unlike those of the surface after the step."]}, {"quantity": "desorption energy of what leaves", "definition": "The energy of the products apart less that of the path's end. It includes the surface's relaxation afterwards, and no barrier to it was searched for.", "eV": null, "withheld_because": ["At the path's end three neighbouring dimers tilt alike, unlike those of the surface after the step."]}], "notes": ["HSE06-D3(BJ)'s values are less sure, since the program warned of the surface before the step, the path's end and the surface after the step (dispersion reference change)."], "states": {"about": "All of these are r²SCAN+rVV10's, unless a key names another method. An atom's number is its place in the cell, and a bonded neighbour is any atom within about 1.3 times the sum of the covalent radii, which at a saddle can be a mere contact. Energies count from the surface before the step, with any arriving gas far away. Stiff vibrations are the harmonic ones above 1300 cm⁻¹, of the atoms around the reacting bonds alone. Bader's charges are left out where their basins were doubtful, and on a slab with covalent bonds between like atoms, where their signs can mislead. Löwdin's are on another scale, and are too positive by the electrons that their orbitals miss, as their mean shows. A slab's gap and edges are those of the whole thin slab at its k-points, surface states and underside included, so they aren't the material's own. Those points omit Γ, so they can overstate even the slab's gap, and serve only to compare states. Where a molecule has no bound empty level, its LUMO is a state of its box. The dipole is the whole cell's, and is positive where its positive end is on top.", "in_order": [{"state": "the surface before the step", "is": "a minimum", "energy_eV": 0.0, "lengths_Å": {"Cl146–H145": 3.7, "Si12–H145": 1.49, "Si12–Cl146": 3.73, "Si11–Cl146": 2.08}, "stiff_vibrations_per_cm": [2168], "bonded_neighbours_Å": {"Si11": "Cl146 2.08, Si27 2.36, Si12 2.40, Ge23 2.40", "Si12": "H145 1.49, Si28 2.36, Si24 2.36, Si11 2.40", "H145": "Si12 1.49", "Cl146": "Si11 2.08"}, "loewdin_charges_e": {"Si11": 0.42, "Si12": 0.14, "H145": -0.03, "Cl146": -0.23, "mean of all atoms": 0.04}, "gap_eV": {"r²SCAN+rVV10": 0.65, "HSE06-D3(BJ)": 1.03}, "band_edges_from_the_vacuum_eV": {"r²SCAN+rVV10": {"highest_filled": -5.41, "lowest_empty": -4.76}, "HSE06-D3(BJ)": {"highest_filled": -5.59, "lowest_empty": -4.56}}, "dipole_e_Å": -0.39}, {"state": "the path's start", "is": "a minimum", "energy_eV": 0.0, "lengths_Å": {"Cl146–H145": 3.71, "Si12–H145": 1.49, "Si12–Cl146": 3.74, "Si11–Cl146": 2.08}}, {"state": "the path's end", "is": "a minimum", "lengths_Å": {"Cl146–H145": 1.32, "Si12–H145": 2.33, "Si12–Cl146": 3.65, "Si11–Cl146": 4.94}, "stiff_vibrations_per_cm": [2363], "bonded_neighbours_Å": {"Si11": "Si12 2.29, Si27 2.32, Ge23 2.36", "Si12": "Si11 2.29, Si28 2.38, Si24 2.39", "H145": "Cl146 1.32", "Cl146": "H145 1.32"}, "loewdin_charges_e": {"Si11": 0.28, "Si12": -0.13, "H145": 0.21, "Cl146": -0.24, "mean of all atoms": 0.04}, "gap_eV": {"r²SCAN+rVV10": 0.57, "HSE06-D3(BJ)": 0.94}, "dipole_e_Å": -0.74}, {"state": "the surface after the step", "is": "a minimum", "bonded_neighbours_Å": {"Si11": "Si12 2.35, Si27 2.39, Ge23 2.44", "Si12": "Si28 2.33, Si24 2.34, Si11 2.35"}, "loewdin_charges_e": {"Si11": -0.09, "Si12": 0.24, "mean of all atoms": 0.04}, "gap_eV": {"r²SCAN+rVV10": 0.59, "HSE06-D3(BJ)": 0.97}, "band_edges_from_the_vacuum_eV": {"r²SCAN+rVV10": {"highest_filled": -5.35, "lowest_empty": -4.76}, "HSE06-D3(BJ)": {"highest_filled": -5.51, "lowest_empty": -4.54}}, "dipole_e_Å": -0.33}, {"state": "the leaving gas", "is": "a molecule of HCl", "lengths_Å": {"Cl146–H145": 1.28}, "stiff_vibrations_per_cm": [2972], "bonded_neighbours_Å": {"H145": "Cl146 1.28", "Cl146": "H145 1.28"}, "loewdin_charges_e": {"H145": 0.28, "Cl146": -0.19, "mean of all atoms": 0.05}, "homo_lumo_gap_eV": {"r²SCAN+rVV10": 7.77, "HSE06-D3(BJ)": 8.28}}]}, "structures": {"about": "Positions in Å of the reacting groups and the atoms that hold them, with the vacuum along +z. The slab is periodic in its plane, so two bonded atoms may be printed a cell apart. The minima and saddles are r²SCAN+rVV10's.", "the path's start": "Si11 8.50 7.73 15.01; Si12 10.90 7.69 14.99; Ge23 7.77 5.80 13.79; Si24 11.42 5.71 13.80; Si27 7.80 9.59 13.74; Si28 11.42 9.66 13.80; H145 11.37 7.70 16.40; Cl146 7.70 7.75 16.92", "the path's end": "Si11 8.84 7.72 14.53; Si12 11.04 7.69 15.16; Ge23 7.75 5.75 13.81; Si24 11.43 5.75 13.83; Si27 7.78 9.64 13.76; Si28 11.43 9.62 13.82; H145 11.24 8.04 17.46; Cl146 11.34 8.32 18.74"}, "notes_on_the_results": {"doubts": ["Another proposed path, which might be lower, came to nothing in DFT. It reacted in another way first."]}, "run_times": ["relaxations with the learned potential PET-MAD and D3(BJ) (146 atoms): 62 s on 8 vCPUs (AMD EPYC).", "r²SCAN+rVV10 relaxation in our DFT code, with the learned potential PET-MAD choosing the steps, 7 runs (144 to 146 atoms): 54 to 108 s each on 16 vCPUs (AMD EPYC).", "r²SCAN+rVV10 single point in our DFT code, with a search for lower electronic states, 10 runs (144 to 146 atoms): 124 to 266 s each on 16 vCPUs (AMD EPYC, Intel Xeon).", "search for the step's paths with the learned potential PET-MAD and D3(BJ) (146 atoms): 2,085 s on 16 vCPUs (Intel Xeon).", "r²SCAN+rVV10 search for saddles and their ends in our DFT code, with the learned potential PET-MAD choosing the steps (146 atoms): 30,885 s on 16 vCPUs (AMD EPYC).", "r²SCAN+rVV10 relaxation of a molecule in our DFT code, with the learned potential PET-MAD choosing the steps (2 atoms): 21 s on 8 vCPUs (AMD EPYC).", "r²SCAN+rVV10 single point of a molecule in our DFT code, with a search for lower electronic states (2 atoms): 15 s on 8 vCPUs (AMD EPYC).", "rev-vdW-DF2 single point of a molecule in our DFT code, with a search for lower electronic states (2 atoms): 15 s on 8 vCPUs (AMD EPYC).", "RPBE single point of a molecule in our DFT code, with a search for lower electronic states (2 atoms): 8 s on 8 vCPUs (AMD EPYC).", "HSE06-D3(BJ) single point of a molecule in our DFT code, with a search for lower electronic states (2 atoms): 13 s on 8 vCPUs (AMD EPYC).", "rev-vdW-DF2 single point in our DFT code, with a search for lower electronic states (146 atoms): 105 s on 16 vCPUs (AMD EPYC).", "RPBE single point in our DFT code, with a search for lower electronic states (146 atoms): 75 s on 16 vCPUs (AMD EPYC).", "HSE06-D3(BJ) single point in our DFT code, with a search for lower electronic states (146 atoms): 24 s on one H200.", "rev-vdW-DF2 single points on 2 structures in our DFT code, with a search for lower electronic states (146 atoms): 203 s on 16 vCPUs (AMD EPYC).", "RPBE single points on 2 structures in our DFT code, with a search for lower electronic states (146 atoms): 155 s on 16 vCPUs (AMD EPYC).", "HSE06-D3(BJ) single points on 2 structures in our DFT code, with a search for lower electronic states (146 atoms): 36 s on one H200.", "r²SCAN+rVV10 force constants by finite differences in our DFT code, 3 runs (144 to 146 atoms): 581 to 829 s each on 16 vCPUs (AMD EPYC).", "r²SCAN+rVV10 force constants by finite differences in our DFT code (2 atoms): 25 s on 8 vCPUs (AMD EPYC)."]}